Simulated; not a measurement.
{"formula": "C18H11F", "space_group": "P2_1", "property": "electric field gradients and quadrupole couplings", "method": {"name": "r²SCAN+rVV10", "program": "dft", "known_error": "In our tests on 74 crystals, 83 quadrupole couplings of various elements lay typically 10% from the measured ones, and within 25% four times in five, though small ones can be far off."}, "notes": ["The gradients are for atoms at rest. Vzz is the tensor's principal value of largest size. A coupling is the size of eQVzz/h, for the isotope's tabulated quadrupole moment Q (Stone, IAEA, INDC(NDS)-0833, 2021). A site's number counts its element's sites in the structure's order.", "Our tests had no ²H. Where water or a CH₃, NH₃ or NH₄ group turns, a measured coupling is an average, and can be far smaller."], "caution": "Some of these results are doubtful; see the notes after them.", "values": {"sites": {"C1": {"Vzz_1e21_V_per_m2": -2.39, "asymmetry": 0.05}, "C2": {"Vzz_1e21_V_per_m2": -2.07, "asymmetry": 0.27}, "C3": {"Vzz_1e21_V_per_m2": 1.78, "asymmetry": 0.31}, "C4": {"Vzz_1e21_V_per_m2": 2.12, "asymmetry": 0.74}, "C5": {"Vzz_1e21_V_per_m2": 1.79, "asymmetry": 0.89}, "C6": {"Vzz_1e21_V_per_m2": 2.93, "asymmetry": 0.13}, "C7": {"Vzz_1e21_V_per_m2": 2.59, "asymmetry": 0.47}, "C8": {"Vzz_1e21_V_per_m2": 1.48, "asymmetry": 0.29}, "C9": {"Vzz_1e21_V_per_m2": 3.96, "asymmetry": 0.05}, "C10": {"Vzz_1e21_V_per_m2": 2.61, "asymmetry": 0.45}, "C11": {"Vzz_1e21_V_per_m2": 2.3, "asymmetry": 0.24}, "C12": {"Vzz_1e21_V_per_m2": 2.78, "asymmetry": 0.12}, "C13": {"Vzz_1e21_V_per_m2": 2.61, "asymmetry": 0.03}, "C14": {"Vzz_1e21_V_per_m2": -4.42, "asymmetry": 0.76}, "C15": {"Vzz_1e21_V_per_m2": 2.4, "asymmetry": 0.19}, "C16": {"Vzz_1e21_V_per_m2": 3.88, "asymmetry": 0.03}, "C17": {"Vzz_1e21_V_per_m2": 3.53, "asymmetry": 0.09}, "C18": {"Vzz_1e21_V_per_m2": 2.79, "asymmetry": 0.13}, "H1": {"Vzz_1e21_V_per_m2": 2.95, "asymmetry": 0.07, "Vzz_axis": "towards a neighbouring C", "isotope": "2H", "quadrupole_coupling_size_MHz": 0.204, "highest_NQR_line_MHz": 0.156}, "H2": {"Vzz_1e21_V_per_m2": 2.86, "asymmetry": 0.06, "Vzz_axis": "towards a neighbouring C", "isotope": "2H", "quadrupole_coupling_size_MHz": 0.198, "highest_NQR_line_MHz": 0.151}, "H3": {"Vzz_1e21_V_per_m2": 2.76, "asymmetry": 0.06, "Vzz_axis": "towards a neighbouring C", "isotope": "2H", "quadrupole_coupling_size_MHz": 0.191, "highest_NQR_line_MHz": 0.146}, "H4": {"Vzz_1e21_V_per_m2": 3.01, "asymmetry": 0.08, "Vzz_axis": "towards a neighbouring C", "isotope": "2H", "quadrupole_coupling_size_MHz": 0.208, "highest_NQR_line_MHz": 0.16}, "H5": {"Vzz_1e21_V_per_m2": 2.87, "asymmetry": 0.06, "Vzz_axis": "towards a neighbouring C", "isotope": "2H", "quadrupole_coupling_size_MHz": 0.198, "highest_NQR_line_MHz": 0.152}, "H6": {"Vzz_1e21_V_per_m2": 2.88, "asymmetry": 0.06, "Vzz_axis": "towards a neighbouring C", "isotope": "2H", "quadrupole_coupling_size_MHz": 0.199, "highest_NQR_line_MHz": 0.152}, "H7": {"Vzz_1e21_V_per_m2": 2.84, "asymmetry": 0.09, "Vzz_axis": "towards a neighbouring C", "isotope": "2H", "quadrupole_coupling_size_MHz": 0.197, "highest_NQR_line_MHz": 0.152}, "H8": {"Vzz_1e21_V_per_m2": 2.76, "asymmetry": 0.05, "Vzz_axis": "towards a neighbouring C", "isotope": "2H", "quadrupole_coupling_size_MHz": 0.191, "highest_NQR_line_MHz": 0.146}, "H9": {"Vzz_1e21_V_per_m2": 2.85, "asymmetry": 0.06, "Vzz_axis": "towards a neighbouring C", "isotope": "2H", "quadrupole_coupling_size_MHz": 0.197, "highest_NQR_line_MHz": 0.151}, "H10": {"Vzz_1e21_V_per_m2": 2.83, "asymmetry": 0.07, "Vzz_axis": "towards a neighbouring C", "isotope": "2H", "quadrupole_coupling_size_MHz": 0.195, "highest_NQR_line_MHz": 0.15}, "H11": {"Vzz_1e21_V_per_m2": 2.8, "asymmetry": 0.08, "Vzz_axis": "towards a neighbouring C", "isotope": "2H", "quadrupole_coupling_size_MHz": 0.194, "highest_NQR_line_MHz": 0.149}, "F": {"Vzz_1e21_V_per_m2": 27.4, "asymmetry": 0.19}}}, "structure": {"cell": {"a": 7.322, "b": 5.838, "c": 14.363, "beta": 98.25}, "sites": [["C", "2a", 0.0092, 0, 0.2357], ["C", "2a", 0.0748, 0.4458, 0.8403], ["C", "2a", 0.0967, 0.8952, 0.4032], ["C", "2a", 0.0977, 0.0478, 0.3267], ["C", "2a", 0.1711, 0.3772, 0.928], ["C", "2a", 0.1767, 0.5193, 0.0074], ["C", "2a", 0.189, 0.9989, 0.4839], ["C", "2a", 0.1933, 0.2497, 0.359], ["C", "2a", 0.2121, 0.902, 0.5734], ["C", "2a", 0.2521, 0.2267, 0.4556], ["C", "2a", 0.2652, 0.4493, 0.0946], ["C", "2a", 0.2585, 0.1621, 0.9382], ["C", "2a", 0.2997, 0.9927, 0.6575], ["C", "2a", 0.3495, 0.2362, 0.1015], ["C", "2a", 0.3486, 0.0916, 0.025], ["C", "2a", 0.3517, 0.3883, 0.5131], ["C", "2a", 0.3877, 0.204, 0.673], ["C", "2a", 0.4119, 0.378, 0.6095], ["H", "2a", 0.0327, 0.7281, 0.3994], ["H", "2a", 0.1092, 0.6845, 1], ["H", "2a", 0.1524, 0.7328, 0.5776], ["H", "2a", 0.2164, 0.3973, 0.3168], ["H", "2a", 0.253, 0.0501, 0.8777], ["H", "2a", 0.2681, 0.5573, 0.1562], ["H", "2a", 0.2994, 0.8839, 0.7188], ["H", "2a", 0.3861, 0.5439, 0.4779], ["H", "2a", 0.4171, 0.927, 0.034], ["H", "2a", 0.4458, 0.2399, 0.7455], ["H", "2a", 0.488, 0.5265, 0.6393], ["F", "2a", 0.4366, 0.1662, 0.1856]], "relaxed_in": "r²SCAN+rVV10", "starting_structure": "a measured one from the Crystallography Open Database"}, "ground_state": {"method": "r²SCAN+rVV10", "program": "dft", "energy_above_hull_meV_per_atom": 279, "magnetic_order": "none"}, "notes_on_the_results": {"notes": ["Where the asymmetry is near 1, Vzz's sign and axis say little.", "The remaining notes are on the crystal's structure and ground state.", "Its volume ends 6% smaller than in the measured structure from which it began. The calculation leaves out thermal and zero-point expansion.", "In our tests on crystals of molecules, so narrow a gap in r²SCAN+rVV10 was typically 25 to 40% narrower than HSE06's, which may itself be too narrow."]}, "run_times": {"this_property": ["r²SCAN+rVV10 single point with electric field gradients (60 atoms, 64 k-points): 21 s on 16 vCPUs (AMD EPYC)."]}}